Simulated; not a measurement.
{"formula": "Ba6SbB3S12", "space_group": "P2_1/c", "property": "relaxed structure and ground state", "method": {"name": "r²SCAN", "program": "VASP 6.6.1", "in_general": "The crystal is relaxed with density functional theory in VASP, a plane-wave PAW code, using r²SCAN, a meta-GGA functional, with spin. DFT starts from a learned potential's guess (PET-MAD or PET-OMat) where that lies near the starting structure, and from the starting structure too where the guess goes far. A few collinear magnetic orders are tried wherever a moment survives, and the relaxation keeps the starting symmetry unless such an order lowers it. All this is at 0 K, for perfectly ordered crystals, without zero-point energy, spin–orbit coupling, a Hubbard U or long-range dispersion forces. VASP gives the energies, forces and stresses, and our own optimiser moves the atoms and the cell, with the stress corrected for the finite cutoff."}, "structure": {"cell": {"a": 12.983, "b": 21.227, "c": 8.499, "beta": 101.91}, "sites": [["Ba", "4e", 0.0122, 0.1578, 0.3695], ["Ba", "4e", 0.1096, 0.6318, 0.6605], ["Ba", "4e", 0.2638, 0.0823, 0.0575], ["Ba", "4e", 0.2682, 0.0121, 0.5512], ["Ba", "4e", 0.3673, 0.6379, 0.4053], ["Ba", "4e", 0.487, 0.6663, 0.9699], ["Sb", "4e", 0.2594, 0.2461, 0.2353], ["B", "4e", 0.0563, 0.006, 0.768], ["B", "4e", 0.2382, 0.7208, 0.0272], ["B", "4e", 0.4717, 0.531, 0.7338], ["S", "4e", 0.0784, 0.0182, 0.2404], ["S", "4e", 0.0917, 0.0846, 0.7093], ["S", "4e", 0.1093, 0.2046, 0.0378], ["S", "4e", 0.1383, 0.7359, 0.3924], ["S", "4e", 0.1636, 0.5479, 0.346], ["S", "4e", 0.2286, 0.6356, 0.0316], ["S", "4e", 0.2629, 0.1523, 0.4132], ["S", "4e", 0.3373, 0.5557, 0.7306], ["S", "4e", 0.3491, 0.7412, 0.658], ["S", "4e", 0.4069, 0.2063, 0.1248], ["S", "4e", 0.4347, 0.4119, 0.3136], ["S", "4e", 0.4922, 0.5494, 0.2066]], "relaxed_in": "r²SCAN", "starting_structure": "a measured one from the Crystallography Open Database", "before_relaxation": {"space_group": "P2_1/c", "cell": {"a": 12.925, "b": 21.139, "c": 8.419, "beta": 101.74}, "sites": [["Ba", "4e", 0.0126, 0.159, 0.3737], ["Ba", "4e", 0.1091, 0.6313, 0.6559], ["Ba", "4e", 0.2638, 0.0829, 0.0563], ["Ba", "4e", 0.2687, 0.0124, 0.5466], ["Ba", "4e", 0.3694, 0.6373, 0.403], ["Ba", "4e", 0.4865, 0.667, 0.9672], ["Sb", "4e", 0.2602, 0.2471, 0.2368], ["B", "4e", 0.0562, 0.0051, 0.7679], ["B", "4e", 0.2359, 0.7206, 0.0245], ["B", "4e", 0.4715, 0.5309, 0.734], ["S", "4e", 0.0785, 0.0196, 0.2357], ["S", "4e", 0.0914, 0.0843, 0.7092], ["S", "4e", 0.1116, 0.2049, 0.0375], ["S", "4e", 0.1332, 0.7378, 0.3924], ["S", "4e", 0.1647, 0.5492, 0.3426], ["S", "4e", 0.2311, 0.6351, 0.0287], ["S", "4e", 0.2633, 0.1532, 0.4149], ["S", "4e", 0.3364, 0.5559, 0.7263], ["S", "4e", 0.3461, 0.7396, 0.6566], ["S", "4e", 0.4083, 0.2063, 0.1268], ["S", "4e", 0.4335, 0.4127, 0.3144], ["S", "4e", 0.4939, 0.5497, 0.2012]]}}, "values": {"volume_Å3_per_atom": 26.04, "density_g_per_cm3": 3.95, "formation_energy_eV_per_atom": -1.646, "cohesive_energy_eV_per_atom": 4.75, "band_gap_eV": 2.88, "least_direct_gap_eV": 2.88, "magnetic_order": "none"}, "measured": ["The calculation began from the structure of COD 4342932 (Li et al., Inorganic Chemistry, 2015, doi:10.1021/acs.inorgchem.5b00189)."], "notes_on_the_results": {"notes": ["Relaxed Ba₆SbB₃S₁₂: space group P2_1/c, 88 atoms in the primitive cell, 26.04 Å³ per atom, 3.95 g/cm³", "Neighbours: Ba1 has 9 S at 3.12 to 3.83 Å. Ba2 has 9 S (8 at 3.20 to 3.41 and 1 at 3.88 Å) [1 more S at 4.47 Å]. Ba3 and Ba6 have 9 S at 3.19 to 3.56 Å. Ba4 has 8 S at 3.18 to 3.36 Å. Ba5 has 9 S at 3.11 to 3.61 Å. Sb has 3 S (1 at 2.45, 1 at 2.46 and 1 at 2.49 Å) [SbS₃ trigonal pyramid]. B1, B2 and B3 have 3 S at 1.80 to 1.83 Å. S1, S2, S11 and S12 have 1 B at 1.81 to 1.83 Å and 4 Ba at 3.18 to 3.45 Å. S3, S7 and S10 have 1 Sb at 2.45 to 2.49 Å and 4 Ba at 3.20 to 3.54 Å. S4, S5, S6 and S8 have 1 B at 1.80 to 1.82 Å and 5 Ba at 3.12 to 3.83 Å. S9 has 1 B at 1.82 Å and 5 Ba (1 at 3.11, 3 at 3.29 and 1 at 3.88 Å). The shortest Ba–B distance is 3.49 Å and Ba–Sb 3.80 Å.", "Formation energy: −1.646 eV per atom, from bcc Ba (space group Im-3m), rhombohedral Sb (space group R-3m), α-rhombohedral B (space group R-3m) and orthorhombic S₈ (space group Fddd).", "Magnetism: no moments survive from a start with parallel spins.", "Band gap (r²SCAN): 2.88 eV, direct, at a point near k = (0.17, 0, −0.12). The valence bands are as high at a point near k = (0.21, 0, −0.3), to within 0.01 eV. Here k is in the reciprocal axes of the conventional cell."]}, "run_times": {"this_calculation": ["The learned potential PET-MAD, first guess at the structure, which DFT may not use (88 atoms): 20 s on 4 vCPUs (AMD EPYC).", "VASP, r²SCAN single point, 2 runs (88 atoms): 64 min (4 k-points, spin-polarised, light settings) and 70 min (12 k-points) on 16 vCPUs (AMD EPYC).", "The learned potential PET-OMat, finite-difference Hessian to precondition DFT's relaxation (88 atoms): 60 s on 4 vCPUs (AMD EPYC).", "VASP, r²SCAN relaxation (88 atoms, 4 k-points, 3 steps): 64 min on 32 vCPUs (AMD EPYC).", "VASP, r²SCAN single point with band energies, unfinished (88 atoms, 6 k-points): 10 h on 32 vCPUs (AMD EPYC).", "VASP, r²SCAN single point with band energies (88 atoms, 12 k-points, bands at 107 k-points): 9.2 h on 32 vCPUs (AMD EPYC).", "Together these used 684 vCPU-hours."]}}